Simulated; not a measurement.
{"step": "(CH3)3CNH2* → (CH3)3CNH* + H*", "covered_by": "N(CH3)2*, 4 in the cell, or 3.6 a nm²", "face": "Mo(110)", "about": "Part of a network of reactions for the thermal atomic layer deposition of Mo on itself. The slab was cut from the crystal at rev-vdW-DF2's lattice (a = 3.149 Å), and is 6.7 Å thick, with its lowest 50% of atoms held. In rev-vdW-DF2's tests of this slab with Cl, CO and an adatom, a finer k-mesh than the energies' moved an energy of adsorption by up to 0.03 eV (1.5%), a wider cell (where the site was the same) by 0.02 eV (0.8%), and more held layers by 0.02 eV (0.9%), where the percentages are of those energies' mean size. ", "method": "Plane-wave PAW DFT in our DFT code. rev-vdW-DF2 made the structures and vibrations, from starts that learned potentials proposed, and r²SCAN+rVV10, optB88-vdW and RPBE are single points on those structures. optB88-vdW is close kin to rev-vdW-DF2, so their agreement shows little. RPBE has no dispersion, so it binds large fragments too weakly, to the slab and to each other. A star marks what is adsorbed. Energies are electronic, with no zero-point energy unless they say so. PET-MAD ran with D3 dispersion. The slab is Mo64, with its lowest 32 atoms held, in a cell of 1.12 nm² by 25 Å, with a dipole correction. Its k-mesh is 2×2 shifted for structures and 3×3 for energies, which are extrapolated from a Gaussian smearing of 0.2 eV. Each energy had a search for lower electronic states. rev-vdW-DF2's also tested for a magnet, and the other methods have spin only where it found one. In a bond or a structure the slab's atoms are marked (s) and the layer's (l), and z is from the slab's highest atom under the layer alone. Atoms count as bonded within 1.22 times the sum of their covalent radii plus 0.1 Å, and hollows of different stacking aren't told apart. Wavenumbers are with the slab held still, so by the reduced mass the stretch of a bond to one of its atoms is too low, by up to about half where that atom is much the lighter. The layer is held still too, so the stretch of a heavy atom's bond to one of its light atoms can be several times too low. The layer's copies are spectators, and whatever the equation names is added to them. Every structure has that same count, which stay whole on the slab but are arranged anew, and its energy is taken against the layer alone, as its own search arranged it, which needn't be the lowest way. What is added can squeeze the spectators into the rest of a small cell, which can cost more than on a wide face at this coverage. Only a metal atom that is added, bare or in a complex, may bond to spectators, and not if one of its ligands is their like. Any other bond to one counts as another species, and so as another step. Whether such a layer would form, or last at a process's temperature, isn't tested here. Each reactant and product is at its lowest found, in a cell of its own with the whole layer.", "the_layer_alone_in_rev-vdW-DF2": {"copies_by_their_bonds": {"N to 2 Mo": 4}}, "search": "The learned potential PET-MAD began 18 scans and 40 guesses with the bonds half made, tried tops in 64 further arrangements of the spectators, and refined the lowest. DFT tried 3 of its lowest paths, and a lower one may exist. Moves between sites, of the spectators too, are taken to be faster than the step.", "known_errors": ["Against 15 barriers of small molecules on Ru, Rh, Ir and NiAl, derived from measurements (three are those of functionals that match molecular beams, one of them RPBE), the mean absolute error was 0.41 eV (46% of the mean size) in rev-vdW-DF2, 0.50 (55%) in r²SCAN+rVV10, 0.35 (39%) in optB88-vdW and 0.16 (18%) in RPBE. On average rev-vdW-DF2 put the 7 from the gas 0.56 eV (77%) too low, the 5 splittings on the surface 0.29 eV (31%) too low and the 3 recombinations 0.28 eV (22%) too high. In rev-vdW-DF2, 29 differences between them of over 0.2 eV (0.87 on average) were 58% off, and 86% had the right sign. So rev-vdW-DF2 missed our pass mark (0.2 eV and 25%, with differences under 50% off and 85% right in sign). RPBE met it. Trends between faces are barely tested. No measured case had a halogen, a precursor or a large ligand, or was on Mo or a silicide.", "That check is of clean faces. Among spectators only two values were checked, water's binding among O on Ru and CO's barrier to burning among O on Rh (with 0.44 of a layer, against the measured 0.5), and the mean absolute error was 0.18 eV (20% of the mean size) in rev-vdW-DF2, 0.33 (37%) in r²SCAN+rVV10, 0.18 (21%) in optB88-vdW and 0.27 (30%) in RPBE. These are too few for a pass.", "A lower arrangement may exist. A fragment that is no step's reactant has seldom had such a start.", "Of 161 random states and tops on covered faces, a search twice as long from another seed found one lower by over 0.1 eV for 29 (18%), by 1.12 eV at most, and only a higher one for 25. It found one for 1 of the 2 that had none.", "In 14 random cases with no spin in the narrower cells, VASP's r²SCAN+rVV10 gave the saddles' heights over their two ends within 0.008 eV of this program's on average (1.0% of their mean size), and 0.04 eV at worst."], "outcome": "The top is a saddle that was converged on DFT's forces, with a negative curvature along its mode. DFT relaxations from its two sides gave the structures before and after it. Those could stop at 0.05 eV/Å, so either may be a shelf and no true minimum.", "top_above_the_reactants_eV": {"covered": {"rev-vdW-DF2": 0.79, "r²SCAN+rVV10": 0.77, "optB88-vdW": 0.9, "RPBE": 1.13, "range": "0.36 eV, 40% of their mean size (0.13 eV without RPBE)"}, "clean": {"rev-vdW-DF2": 0.67, "r²SCAN+rVV10": 0.68, "optB88-vdW": 0.75, "RPBE": 0.92}}, "top_above_the_free_molecule_eV": {"covered": {"rev-vdW-DF2": 0.6, "r²SCAN+rVV10": 0.47, "optB88-vdW": 0.56, "RPBE": 2.62, "range": "2.15 eV, 202% of their mean size (0.13 eV without RPBE)", "signs": "agree"}, "clean": {"rev-vdW-DF2": -0.67, "r²SCAN+rVV10": -0.81, "optB88-vdW": -0.65, "RPBE": 0.56}}, "rise_of_the_top_from_the_clean_face_eV": {"rev-vdW-DF2": 1.27, "r²SCAN+rVV10": 1.28, "optB88-vdW": 1.21, "RPBE": 2.07, "range": "0.86 eV, 59% of their mean size (0.07 eV without RPBE)", "signs": "agree"}, "rates": {"about": "By transition-state theory, at kT/h over the highest in free energy of the top and the two sides, with no tunnelling, diffusion or count of equivalent paths. Where two fragments meet, a constant is per site, and is to be multiplied by both coverages. The adsorbate's atoms vibrate harmonically on a rigid slab, with imaginary modes and those under 50 cm⁻¹ raised to that, which understates the entropy of what is loosely bound. They leave out the layer's own vibrations and the entropy of its arrangements. The products apart have no energy here, so no rise to them is counted.", "°C": [200, 300, 400], "forward": {"rev-vdW-DF2_zero_point_change_to_the_top_eV": -0.21, "rev-vdW-DF2_prefactor_over_the_top_at_300_°C_per_s": "5.0e+12", "log10_rate_constant_per_s": {"rev-vdW-DF2": [6.5, 7.6, 8.4], "r²SCAN+rVV10": [6.6, 7.7, 8.5], "optB88-vdW": [5.3, 6.6, 7.6], "RPBE": [2.8, 4.6, 5.9], "range": [3.8, 3.1, 2.6], "range_without_RPBE": [1.3, 1.1, 0.9]}}, "from_the_gas": {"about": "Of an ideal gas that is trapped at every collision, and then either leaves or takes this step, on 15 sites a nm². It assumes a free way to where the path begins, which may be a ready hole in the layer, so the real chance may be orders of magnitude lower.", "collisions_per_site_and_s_at_10_Pa": [9400.0, 8600.0, 7900.0], "log10_chance_per_collision_if_the_way_in_is_free": {"rev-vdW-DF2": [-10.1, -9.1, -8.4], "r²SCAN+rVV10": [-8.6, -7.9, -7.3], "optB88-vdW": [-9.6, -8.7, -8.0], "RPBE": [-31.6, -26.9, -23.5], "range": [23.0, 19.0, 16.2], "range_without_RPBE": [1.5, 1.2, 1.1]}}}, "in_rev-vdW-DF2": {"apart": {"(CH3)3CNH2*": "N to 1 Mo"}, "along_the_path": {"before": {"eV_against_the_top_on_the_structures_mesh": -0.47, "parting_N14–H15_Å": 1.03, "bonded": "N to 1 Mo"}, "top": {"eV_against_the_top_on_the_structures_mesh": 0.0, "parting_N14–H15_Å": 1.36, "bonded": "N to 2 Mo; H to 1 Mo"}, "after": {"eV_against_the_top_on_the_structures_mesh": -1.46, "parting_N14–H15_Å": 2.38, "bonded": "N to 2 Mo; H to 3 Mo"}}, "at_the_top": {"bonds_to_the_slab_Å": {"N14–Mo(s)": [2.26, 2.47], "H15–Mo(s)": [1.92]}, "own_bonds_Å": {"C1–C5": 1.53, "C5–C6": 1.54, "C5–C10": 1.52, "C5–N14": 1.51}, "bader_charge_e": -0.38, "bader_charges_e": {"C1": 0.01, "C5": 0.32, "C6": 0.01, "C10": -0.01, "N14": -1.03}, "work_function_eV": {"the_layer_alone": 3.21, "with_it": 2.92}, "wavenumbers_cm-1": "1316i 68 81 106 153 166 209 233 276 311 352 371 446 448 510 558 739 838 895 912 929 964 1009 1026 1158 1177 1206 1307 1331 1337 1364 1391 1416 1424 1434 1448 1452 1497 2761 2902 2938 2949 2973 2985 2997 3002 3038 3319", "to_the_nearest_spectators_Å": ["H16–H(l) 1.89", "H11–H(l) 2.29", "H9–C(l) 2.61"], "structure_Å": "C1 0.00 0.00 3.53; H2 -0.64 -0.88 3.70; H3 0.56 0.20 4.46; H4 0.71 -0.24 2.72; C5 -0.84 1.23 3.15; C6 -1.87 1.51 4.25; H7 -1.36 1.71 5.21; H8 -2.54 0.65 4.39; H9 -2.48 2.39 4.00; C10 0.07 2.43 2.95; H11 -0.51 3.29 2.56; H12 0.89 2.19 2.24; H13 0.54 2.72 3.90; N14 -1.58 0.91 1.86; H15 -2.66 1.68 1.58; H16 -2.22 0.16 2.13; Mo(s) -0.87 -0.08 -0.03; Mo(s) -1.97 2.43 -0.04; H(l) -3.97 -0.55 2.10; H(l) 0.56 5.19 1.87; C(l) -3.64 4.43 2.85"}}, "notes": ["In RPBE the reactant lies above the free molecule at this structure, so barriers and rates from that state mean little there."], "run_times": ["a search for a fragment's layers with the learned potential PET-MAD (136 atoms): 2,316 s on 16 vCPUs (AMD EPYC).", "anneals by molecular dynamics, and relaxations with a learned potential, and not DFT (100 atoms): 126 s on one shared H100.", "relaxations with a learned potential, and not DFT (100 atoms): 2 s on one shared H100.", "rev-vdW-DF2 relaxation of a slab in our DFT code, 5 runs (100 atoms): 68 to 309 s each on 16 vCPUs (AMD EPYC, Intel Xeon).", "rev-vdW-DF2 single point on a slab in our DFT code, with a search for lower electronic states, 3 runs (100 to 116 atoms): 123 to 330 s each on 16 vCPUs (AMD EPYC, Intel Xeon).", "a search for a fragment's poses with the learned potential PET-MAD (80 atoms): 191 s on 16 vCPUs (AMD EPYC).", "a search for a step's saddles with the learned potential PET-MAD, 2 runs (80 to 116 atoms): 655 to 1,144 s each on 16 vCPUs (AMD EPYC).", "a search for a fragment's poses among spectators with the learned potential PET-MAD (116 atoms): 559 s on 16 vCPUs (AMD EPYC).", "rev-vdW-DF2 search for a saddle and its ends in our DFT code, with the learned potential PET-MAD choosing the steps (116 atoms): 1,519 s on 16 vCPUs (Intel Xeon).", "r²SCAN+rVV10 single point on a slab in our DFT code, with a search for lower electronic states, 2 runs (100 to 116 atoms): 133 to 250 s each on 16 vCPUs (AMD EPYC, Intel Xeon).", "optB88-vdW single point on a slab in our DFT code, with a search for lower electronic states, 2 runs (100 to 116 atoms): 53 to 120 s each on 16 vCPUs (AMD EPYC, Intel Xeon).", "RPBE single point on a slab in our DFT code, with a search for lower electronic states, 2 runs (100 to 116 atoms): 39 to 96 s each on 16 vCPUs (AMD EPYC, Intel Xeon).", "rev-vdW-DF2 force constants of an adsorbate by finite differences in our DFT code, 3 runs (116 atoms): 572 to 789 s each on 16 vCPUs (AMD EPYC)."]}